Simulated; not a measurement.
{"formula": "LaCu3Fe4O12", "space_group": "Im-3", "property": "magnetic ground state among collinear orders", "method": {"name": "r²SCAN+U (U = 2.5 eV on Fe)", "program": "dft", "known_error": "On oxides and halides with a U in our tests, it told rightly whether a magnet has a net moment or is an antiferromagnet in 158 of 184, missed measured ordered moments by 0.3 μB on average, and gave an order to 10 of 11 that really have none."}, "notes": ["The moments are spins alone, and a site's is that within a sphere whose radius is about 0.4 of its atom's shortest bond.", "The measured crystal that matches it was made under high pressure, and may be only metastable at normal pressure.", "In our tests on oxides, the gap in r²SCAN with a U missed measured ones by 0.5 eV on average, and was about as often too wide as too narrow."], "caution": "Some of these results are doubtful; see the notes after them.", "values": {"magnetic_order": "antiferromagnetic", "kind_of_order_is_decided_in_this_method": true, "net_moment_μB_per_formula_unit": 0.0, "site_moments_μB": {"Fe": [3.92, -3.92]}, "list_of_orders": [{"order": "the ground state's order (spins opposed in all of the Fe–Fe pairs at 3.72 Å and none at 5.26 Å)", "energy_meV_per_magnetic_atom": -185}, {"order": "spins opposed in 2/3 of the Fe–Fe pairs at 3.72 Å and 2/3 at 5.26 Å", "energy_meV_per_magnetic_atom": -133}, {"order": "spins opposed in 1/3 of the Fe–Fe pairs at 3.72 Å and half at 5.26 Å", "energy_meV_per_magnetic_atom": -72}, {"order": "spins opposed in 1/3 of the Fe–Fe pairs at 3.72 Å and 2/3 at 5.26 Å", "energy_meV_per_magnetic_atom": -71}, {"order": "parallel spins", "energy_meV_per_magnetic_atom": 0}]}, "structure": {"cell": {"a": 7.425}, "sites": [["La", "2a", 0, 0, 0], ["Cu", "6b", 0, 0.5, 0.5], ["Fe", "8c", 0.25, 0.25, 0.25], ["O", "24g", 0, 0.1673, 0.313]], "relaxed_in": "r²SCAN+U (U = 2.5 eV on Fe)", "starting_structure": "a measured one from the Crystallography Open Database"}, "measured": ["The measured magnetic order of its Fe atoms is antiferromagnetic, from the magnetic susceptibility (quoted by Lee et al., arXiv:0904.4809, 2009).", "A real order can be non-collinear, or repeat over a longer distance than any of the few arrangements that are calculated."], "ground_state": {"method": "r²SCAN+U", "program": "dft", "energy_above_hull_meV_per_atom": 0}, "notes_on_the_results": {"notes": ["By their coarse meshes of k-points, the list's energies can be several meV off.", "Spins are opposed in all of the Fe–Fe pairs at 3.71 Å and in none at 5.25 Å. The spins form alternating (111) layers, 2.1 Å apart.", "This is the lowest state found from nine collinear starts. The list's distances and energies, per Fe, are from rougher runs with fewer k-points, on the structure relaxed from parallel spins. With the two compared states relaxed and with the full k-points, this state lies 187 meV per Fe below parallel spins. The list leaves out the state without moments, which lies at +2041. In the list, the states at −71 and 0 are metals."]}}